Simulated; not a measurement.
{"formula": "Hf6VAs2", "space_group": "P-62m", "property": "plasma frequency and Fermi velocity", "method": {"name": "r²SCAN", "program": "The DFT code and BoltzTraP2 26.3.1", "known_error": "In our tests on 28 metals, its plasma frequencies missed the measured ones by 13% in the median and were mostly too high, most of all in the magnets Fe and FeSn, at 1.7 and 2.6 times the measured."}, "notes": ["BoltzTraP2 interpolated the bands from 666 irreducible k-points. The sums over the Fermi surface are at 300 K, without spin–orbit coupling. The plasma frequency is Drude's, unscreened. All electrons are taken to have one mean free path λ, which isn't calculated. Correlations that make electrons heavier are left out."], "values": {"plasma_frequency_eV": 2.28, "rms_fermi_velocity_1e5_m_per_s": 2.44, "resistivity_times_mean_free_path_1e-16_ohm_m2": 24.4, "lowest_plasma_frequency_eV": 2.27, "highest_plasma_frequency_eV": 2.3, "resistivity_times_mean_free_path_along_best_axis_1e-16_ohm_m2": 23.9, "resistivity_times_mean_free_path_along_worst_axis_1e-16_ohm_m2": 24.6}, "structure": {"cell": {"a": 7.367, "c": 3.678}, "sites": [["Hf", "3f", 0.4094, 0, 0], ["Hf", "3g", 0.7502, 0, 0.5], ["V", "1a", 0, 0, 0], ["As", "2d", "1/3", "2/3", 0.5]], "relaxed_in": "r²SCAN", "starting_structure": "a calculated one from the Open Quantum Materials Database"}, "ground_state": {"method": "r²SCAN", "program": "dft", "energy_above_hull_meV_per_atom": 78, "magnetic_order": "none"}, "notes_on_the_results": {"notes": ["The plasma frequency is 2.27 eV in the ab plane and 2.30 along c, with a root mean square of 2.28. On their own k-mesh, these sums have 0.64 states per eV and atom at the Fermi level.", "The resistivity times λ is 24.6 × 10⁻¹⁶ Ω m² in the ab plane and 23.9 along c, with a harmonic mean of 24.4."]}, "run_times": {"this_property": ["r²SCAN single point with band energies, 2 runs (9 atoms, 297 k-points): 40 s (bands at 56 k-points) and 58 s (bands at 120 k-points) on 4 vCPUs (Intel Xeon).", "r²SCAN single point with band energies, 5 runs (9 atoms, 297 k-points): from 22 s (bands at 320 k-points) to 1.7 min (bands at 666 k-points) on 16 vCPUs, summing to 4.7 min.", "BoltzTraP2, band interpolation and Boltzmann transport, 4 runs (9 atoms, 6 bands): from 2 s (56 irreducible k-points) to 6 s (666 irreducible k-points) on 4 vCPUs (AMD EPYC), summing to 14 s.", "Together these used 83 vCPU-minutes."]}}